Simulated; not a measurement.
{"formula": "Sr5Pd2In", "space_group": "I4/mcm", "property": "surface energy and work function", "of": {"face": "(0 0 1)", "termination": "half a plane of In, with 2 Sr at 1.76 Å beneath it as cut"}, "method": {"name": "r²SCAN on a slab", "program": "dft", "known_error": "In our r²SCAN tests, work functions were 0.2 eV too low on average and up to 0.7 (37 faces of 16 crystals), and five elements' mean surface energies within 21% of measurement; compounds' are untested."}, "notes": ["The surface stress is rough: in our test on one face of a metal, it went from 0.8 to 1.9 N/m with the mesh and the thickness.", "The cut leaves half of one plane on each side, and a face that ends in a whole plane can have very different values.", "The cut breaks 14.3 Sr–In (3.57 to 3.86 Å) and 5.7 Sr–Sr (3.99 Å) bonds per nm², for the two new faces together.", "The slab is bare and stoichiometric. A learned potential (PET-OMat) chose its cut and starting positions, from which r²SCAN relaxed it. A reconstruction may have been missed, and no other thickness was tried."], "values": {"surface_energy_J_per_m2": 0.61, "work_function_eV": 3.35, "tensile_surface_stress_averaged_over_directions_N_per_m": 0.0, "outer_atoms_move_out_from_slab_middle_A": {"In": -0.38}}, "structure": {"cell": {"a": 8.375, "c": 15.43}, "sites": [["Sr", "4c", 0, 0, 0], ["Sr", "16l", 0.1702, 0.6702, 0.136], ["Pd", "8h", 0.3808, 0.8808, 0], ["In", "4a", 0, 0, 0.25]], "relaxed_in": "r²SCAN", "starting_structure": "a calculated one from the Alexandria database", "slab": {"atoms": 32, "thickness_A": 15.4, "surface_cell": {"a": 8.37, "b": 8.37, "gamma": 90.0}}}, "ground_state": {"method": "r²SCAN", "program": "dft", "energy_above_hull_meV_per_atom": 0, "magnetic_order": "none"}, "notes_on_the_results": {"notes": ["Another cut of this face gives 0.66 J/m², as the mean of its two sides."]}, "run_times": {"this_property": ["The learned potential PET-OMat, first guess at the structure, which DFT may not use (16 atoms): 10 s on 4 vCPUs (Intel Xeon).", "The learned potential PET-OMat, screening and relaxations of candidate slabs, 4 runs (at most 112 atoms): from 39 s (1 face) to 3.1 min (13 faces) on 16 vCPUs (Intel Xeon), summing to 5.5 min.", "r²SCAN relaxation in a fixed cell, 6 runs (cell with vacuum): from 70 s (32 atoms, 16 k-points, 5 steps) to 6.0 min (64 atoms, 12 k-points, 5 steps) on 16 vCPUs, summing to 13 min.", "r²SCAN single point, 10 runs: from 52 s (32 atoms, 49 k-points, cell with vacuum) to 3.8 min (64 atoms, 24 k-points, cell with vacuum) on 16 vCPUs (Intel Xeon), summing to 18 min.", "Together these used 9.8 vCPU-hours.", "These runs were for 6 cuts of its faces together."]}}